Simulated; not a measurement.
{"step": "ZrCp2* + H* → Zr(Cp)* + CpH*", "abbreviations": {"CpH": "cyclopentadiene, C5H6", "Cp": "cyclopentadienyl, C5H5"}, "face": "D0₂₃-ZrAl₃(110)", "about": "Part of a network of reactions for the thermal atomic layer deposition of ZrAl3 on itself. The slab was cut from the crystal at rev-vdW-DF2's lattice (a = 4.007, c = 17.296 Å), and is 8.6 Å thick, with its lowest 57% of atoms held and Al outermost. In rev-vdW-DF2 it had the lowest surface energy of 26 endings of 5 low-index faces that aren't polar, each in its smallest cell, at chemical potentials midway between those of the film's equilibria with its two neighbouring solids. In rev-vdW-DF2's tests of this slab with Cl, CO and an adatom, a finer k-mesh than the energies' moved an energy of adsorption by up to 0.03 eV (1.9%), a wider cell (where the site was the same) by 0.01 eV (0.7%), and more held layers by 0.05 eV (3.6%), where the percentages are of those energies' mean size. The film is taken to be this form of the crystal, though it may grow in another, or be amorphous.", "method": "Plane-wave PAW DFT in our DFT code. rev-vdW-DF2 made the structures and vibrations, from starts that learned potentials proposed, and r²SCAN+rVV10, optB88-vdW and RPBE are single points on those structures. optB88-vdW is close kin to rev-vdW-DF2, so their agreement shows little, and RPBE has no dispersion, so it binds large fragments too weakly. A star marks what is adsorbed. Each fragment is alone in its cell on a clean face, where a film that grows is crowded and rough. Energies are electronic, with no zero-point energy unless they say so. The slab is Al110Zr30, with its lowest 80 atoms held, in a cell of 2.45 nm² by 27.5 Å, with a dipole correction. Its k-mesh is 2×2 shifted for structures and 2×2 shifted for energies, which are extrapolated from a Gaussian smearing of 0.2 eV. Each energy had a search for lower electronic states. rev-vdW-DF2's also tested for a magnet, and the other methods have spin only where it found one. Wavenumbers are with the slab held still, so by the reduced mass the stretch of a bond to one of its atoms is too low, by up to about half where that atom is much the lighter. Reactants and products are each at their lowest found, and apart, from runs that aren't among those timed here. Atoms count as bonded within 1.22 times the sum of their covalent radii plus 0.1 Å, and hollows of different stacking aren't told apart.", "search": "The learned potential PET-MAD began 64 scans, and refined the lowest. Another learned potential climbed from 32 copies of the lowest tops. DFT tried 3 of the lowest paths, and a lower one may exist. Moves between sites and conformers are taken to be faster than the step. One calculator jumped between all these structures, which is the likely cause of any warning on its trajectory's energy.", "known_errors": ["Against 15 barriers of small molecules on Ru, Rh, Ir and NiAl, derived from measurements (three are those of functionals that match molecular beams, one of them RPBE), the mean absolute error was 0.41 eV (46% of the mean size) in rev-vdW-DF2, 0.50 (55%) in r²SCAN+rVV10, 0.35 (39%) in optB88-vdW and 0.16 (18%) in RPBE. On average rev-vdW-DF2 put the 7 from the gas 0.56 eV (77%) too low, the 5 splittings on the surface 0.29 eV (31%) too low and the 3 recombinations 0.28 eV (22%) too high. In rev-vdW-DF2, 29 differences between them of over 0.2 eV (0.87 on average) were 58% off, and 86% had the right sign. So rev-vdW-DF2 missed our pass mark (0.2 eV and 25%, with differences under 50% off and 85% right in sign). RPBE met it. Trends between faces are barely tested. No measured case had a halogen, a precursor or a large ligand, or was on Mo or a silicide.", "In all 26 whole reactions that were checked against tabulated enthalpies (of metal halides, carbonyls and RuO₄), all four methods put the way from the gaseous precursor to the film too far uphill, by a mean 1.6 to 1.9 eV a molecule (47% to 57% of the mean size). Their spread doesn't show this error, and how it's shared among the steps is unknown.", "A random 162 steps were searched again on PET-MAD alone, about three times as hard and from another seed. In rev-vdW-DF2 its top was over 0.1 eV lower (about 14% of a typical barrier) in 24, and that much higher in 11. Only 10 of the lower ones were converged saddles that lead to the products, and those were at most 0.5 eV lower.", "As a test of the program alone, VASP made r²SCAN+rVV10 single points on the same structures for 1099 steps of smaller fragments without spin. Its barriers differed from our DFT code's by a mean 0.004 eV (0.6% of their mean size), and by at most 0.03."], "outcome": "On the lowest proposed path DFT couldn't converge this step's saddle, so the barrier is only an estimate, which may be too high or too low. The top is no stationary point: DFT relaxed it with its reacting coordinates held where PET-MAD's path was highest, and with springs on any other bond within the adsorbate that was about to part. Its distances from the slab were held too, as a first relaxation slid away from that point or was otherwise unsound. ", "reaction_energy_eV": {"rev-vdW-DF2": -0.22, "r²SCAN+rVV10": -0.14, "optB88-vdW": -0.28, "RPBE": -0.59, "range": "0.45 eV, 146% of their mean size (0.14 eV without RPBE)", "signs": "agree"}, "in_rev-vdW-DF2": {"apart": {"ZrCp2*": "Zr to 5 Al; C to 1 Al", "H*": "H to 2 Al", "Zr(Cp)*": "Zr to 5 Al", "CpH*": "C to 1 Al (×2)"}, "at_the_top": {"bonds_to_the_slab_Å": {"Zr1–Al(s)": [3.17, 3.29], "H22–Al(s)": [1.78], "H22–Zr(s)": [2.04]}, "own_bonds_Å": {"Zr1–C2": 2.53, "Zr1–C4": 2.53, "C2–C4": 1.43, "Zr1–C6": 2.52, "C4–C6": 1.41, "Zr1–C8": 2.51, "C6–C8": 1.43, "Zr1–C10": 2.51, "C2–C10": 1.42, "C8–C10": 1.43, "Zr1–C12": 2.49, "Zr1–C14": 2.48, "C12–C14": 1.42, "Zr1–C16": 2.43, "C14–C16": 1.42, "Zr1–C18": 2.47, "C16–C18": 1.43, "Zr1–C20": 2.51, "C12–C20": 1.42, "C18–C20": 1.42}, "bader_charge_e": -0.37, "bader_charges_e": {"Zr1": 1.52, "C2": -0.13, "C4": -0.13, "C6": -0.16, "C8": -0.25, "C10": -0.16, "C12": -0.15, "C14": -0.17, "C16": -0.2, "C18": -0.17, "C20": -0.13}, "work_function_eV": {"clean": 4.21, "with_it": 3.66}, "d_band_centre_of_the_bonded_atoms_when_clean_eV": 1.24, "moment_of_the_cell_μB": 1.01, "largest_move_of_a_slab_atom_Å": 0.14, "wavenumbers_cm-1": "20 26 35 51 54 77 83 88 169 256 267 281 297 310 319 339 579 587 591 596 754 762 767 768 787 803 820 823 826 828 861 866 878 896 981 993 996 1012 1036 1046 1053 1056 1064 1106 1118 1121 1231 1246 1326 1355 1359 1366 1405 1415 1417 1428 3056 3102 3113 3124 3134 3138 3143 3146 3155 3163"}}, "notes": ["Whatever has over nine atoms other than H is in a wider cell than the rest. Each energy is taken against its own cell's clean slab."], "run_times": ["a search for a fragment's poses with the learned potential PET-MAD (161 atoms): 1,315 s on 16 vCPUs (Intel Xeon).", "a search for a step's saddles with the learned potential PET-MAD (162 atoms): 10,979 s on 16 vCPUs (Intel Xeon).", "rev-vdW-DF2 search for a saddle and its ends in our DFT code, with the learned potential PET-MAD choosing the steps (162 atoms): 16,270 s on 16 vCPUs (AMD EPYC).", "rev-vdW-DF2 relaxation of a slab in our DFT code (140 atoms): 65 s on 16 vCPUs (AMD EPYC).", "rev-vdW-DF2 single point on a slab in our DFT code, with a search for lower electronic states, 3 runs (140 to 162 atoms): 54 to 376 s each on 16 vCPUs (AMD EPYC).", "r²SCAN+rVV10 single point on a slab in our DFT code, with a search for lower electronic states, 2 runs (140 to 162 atoms): 318 to 1,212 s each on 16 vCPUs (Intel Xeon).", "optB88-vdW single point on a slab in our DFT code, with a search for lower electronic states, 2 runs (140 to 162 atoms): 87 to 337 s each on 16 vCPUs (Intel Xeon).", "RPBE single point on a slab in our DFT code, with a search for lower electronic states, 2 runs (140 to 162 atoms): 33 to 166 s each on 16 vCPUs (AMD EPYC).", "searches for saddles and their ends with a learned potential, and not DFT (162 atoms): 12 s on one shared H100.", "rev-vdW-DF2 relaxation of a held top in our DFT code, with the learned potential PET-MAD choosing the steps (162 atoms): 225 s on 16 vCPUs (AMD EPYC).", "rev-vdW-DF2 force constants of an adsorbate by finite differences in our DFT code, 4 runs (162 atoms): 1,645 to 4,453 s each on 16 vCPUs (AMD EPYC, Intel Xeon)."]}